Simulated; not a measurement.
{"formula": "LaNiO2", "space_group": "P4/mmm", "property": "relaxed structure and ground state", "method": {"name": "rVV10", "program": "VASP 6.6.1", "in_general": "The crystal is relaxed with density functional theory in VASP, a plane-wave PAW code, using rVV10, a nonlocal van der Waals functional, with spin. DFT starts from a learned potential's guess (PET-MAD or PET-OMat) where that lies near the starting structure, and from the starting structure too where the guess goes far. A few collinear magnetic orders are tried wherever a moment survives, and the relaxation keeps the starting symmetry unless such an order lowers it. All this is at 0 K, for perfectly ordered crystals, without zero-point energy, spin–orbit coupling or a Hubbard U. VASP gives the energies, forces and stresses, and our own optimiser moves the atoms and the cell, with the stress corrected for the finite cutoff.", "caveats": ["This functional's exchange is a GGA's, which makes a magnetic insulator's gap far too narrow, or closes it. In our test rev-vdW-DF2 gave NiCl₂ 1.0 eV, where HSE06 gave 4.2.", "The ground state's runs didn't search the filling of the open d or f shell, so a state of lower energy, perhaps with a gap, may have been missed."]}, "notes": ["This functional's exchange is a GGA's, which makes a magnetic insulator's gap far too narrow, or closes it. In our test rev-vdW-DF2 gave NiCl₂ 1.0 eV, where HSE06 gave 4.2."], "structure": {"cell": {"a": 3.994, "c": 3.4}, "sites": [["La", "1a", 0, 0, 0], ["Ni", "1d", 0.5, 0.5, 0.5], ["O", "2e", 0, 0.5, 0.5]], "relaxed_in": "rVV10", "starting_structure": "a calculated one from the Materials Project", "before_relaxation": {"space_group": "P4/mmm", "cell": {"a": 4.002, "c": 3.339}, "sites": [["La", "1a", 0, 0, 0], ["Ni", "1d", 0.5, 0.5, 0.5], ["O", "2e", 0, 0.5, 0.5]]}}, "values": {"volume_Å3_per_atom": 13.56, "density_g_per_cm3": 7.03, "formation_energy_eV_per_atom": -2.354, "band_gap_eV": 0.0, "magnetic_order": "antiferromagnetic", "net_spin_moment_μB_per_formula_unit": 0.0, "largest_atomic_spin_moment_μB": 0.7}, "notes_on_the_results": {"notes": ["Relaxed LaNiO₂: space group P4/mmm, 4 atoms in the primitive cell, 13.56 Å³ per atom, 7.03 g/cm³", "Neighbours: La has 8 O at 2.62 Å and 8 Ni at 3.30 Å [LaO₈ cube]. Ni has 4 O at 2.00 Å and 8 La at 3.30 Å. O has 2 Ni at 2.00 Å (180° apart) and 4 La at 2.62 Å. The shortest La–La distance is 3.40 Å and Ni–Ni 3.40 Å.", "Formation energy: −2.354 eV per atom, from double hcp La (space group P6_3/mmc), ferromagnetic fcc Ni (space group Fm-3m) and O₂ molecules.", "Magnetism: antiferromagnetic, with no net moment. Spins are opposed in all of the Ni–Ni pairs at 3.40 Å and in all at 3.99 Å. The spins form alternating (111) layers, 2.2 Å apart. The pairs that O bridges at over 140° are Ni–O–Ni at 3.99 Å (180°), all opposed. The moments within atomic spheres, whose radii are about 0.4 of each atom's shortest bond and so grow with it, are Ni ±0.70 μB.", "This is the lowest state found from eight collinear starts. On the structure relaxed from parallel spins, rougher runs with fewer k-points give the states these energies in meV per Ni, by the share of Ni–Ni pairs that are opposed: half at 3.42 Å and all at 3.98 Å, −92; this order (all at 3.42 Å and all at 3.98 Å), −92; none at 3.42 Å and all at 3.98 Å, −90; all at 3.42 Å and half at 3.98 Å, −34; no moments, 0. With each relaxed and with the full k-points, this state lies 82 meV per Ni below parallel spins. The list leaves out further states, from −15.9 up.", "Band gap (rVV10): none, as the valence and conduction bands overlap, by at least 0.30 eV. The density of states at the Fermi level, averaged over about 0.1 eV, is 0.12 per eV per atom."]}, "run_times": {"this_calculation": ["VASP, rVV10 single point, 10 runs: from 24 s (4 atoms, 250 k-points, light settings) to 4.4 min (8 atoms, 432 k-points, spin-polarised) on 16 vCPUs, summing to 19 min.", "VASP, rVV10 single point (16 atoms, 64 k-points, spin-polarised, light settings): 2.9 min on 32 vCPUs (AMD EPYC).", "The learned potential PET-OMat, finite-difference Hessian to precondition DFT's relaxation, 7 runs: from 7 s to 8 s (both of those: 4 atoms) on 4 vCPUs (Intel Xeon), summing to 52 s.", "VASP, rVV10 relaxation, 7 runs: from 2.7 min (4 atoms, 1,960 k-points, 3 steps) to 17 min (4 atoms, 1,960 k-points, spin-polarised, 7 steps) on 16 vCPUs, summing to 61 min.", "VASP, rVV10 single point with band energies (8 atoms, 432 k-points, bands at 468 k-points, spin-polarised): 19 min on 16 vCPUs (AMD EPYC).", "Together these used 28 vCPU-hours."]}}